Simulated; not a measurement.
{"reaction": "[Au(H₂O)₄]³⁺ + C₆H₄N₃⁻ ⇌ [Au(C₆H₅N₃)(OH)(H₂O)₂]²⁺ + H₂O", "what": "Binding of C₆H₄N₃⁻, to give Au(III) with 1 × benzotriazole, at a net charge of +2", "ligand": {"name": "benzotriazole", "as_a_neutral_molecule": "C₆H₅N₃", "SMILES_without_its_movable_protons,_and_with_its_donors_numbered": "c12ccccc1[n-:1][n:2][n:3]2"}, "about": "An equilibrium in water at 25 °C and infinite dilution, of the sort that decides what wet etches, cleans and polishes dissolve and keep in solution. A complex here has one central atom, and is given in its lowest form found, with whatever number of bound waters that has. Ions and ligands are crossed to fill series, so many of these species would really precipitate, polymerise or react further, or form too slowly to be seen, and none of that is considered.", "series": ["Binding of C₆H₄N₃⁻, to give M(III) with 1 × benzotriazole, at a net charge of +2", "Binding of L, with a charge of −1, to give Au(III) with 1 × L, at a net charge of +2", "Binding of C₆H₄N₃⁻, to give Au(III) with n × benzotriazole, at a net charge of +3 − n"], "method": {"solvent": "There are two models of the water, both inside a continuum. The fuller one gives each solute 12 explicit outer waters, beyond any that are bound to its centre. The other has no outer waters. The continuum has no hydrogen bonds, and hydrates small or highly charged ions too weakly, so without outer waters a reaction that neutralises charge is often too favourable by many powers of ten.", "structures": "The learned potential OrbMol-v2, with a cheap continuum and corrections from DFT, searched the number of bound waters, the donors, the protons' places, the shape and the conformation. The lowest forms were then relaxed in B3LYP-D4 by PySCF, in C-PCM water with SMD's radii, with def2-SVP on H to F, def2-TZVP on heavier atoms (less the main groups' f functions), and diffuse functions on N, chalcogens and halogens. They were ranked by their free energy in ωB97M-V, the main method, less 8 kJ/mol for each bound water, which is our estimate of its gain from outer waters. The lowest was given outer waters, as were any close second and any likely form with one or two more bound waters, which may last only among outer ones. The lowest of those was then taken, by that method and the potential's vibrations, or by DFT's own where those were in doubt. It's used in every method. The model with no outer waters uses the form from which that cluster was begun, which needn't be its own lowest. Except under its clusters, a species is described below as it is with no outer waters.", "outer_waters": "The learned potential searched about 250 arrangements of the outer waters on that form, and B3LYP-D4 relaxed the whole of the likeliest cluster in which the solute keeps its protons and ligands. Its vibrations are from one-sided differences of DFT's forces, less the potential's estimate of their anharmonic error. A solute X has the chemical potential of X(H₂O)₁₂, less that of (H₂O)₁₂ at a twelfth of the liquid's concentration. One minimum so stands for the liquid's many arrangements. Bound waters may come off as it relaxes, which leaves more than 12 outer ones, and those further ones are subtracted at water's own chemical potential. The solute's conformation isn't searched again among the waters, so it may keep an inner hydrogen bond that they would really open. A free ligand, or an ion with only water's ligands, usually has the mean of two or three independent searches. Any CCSD(T) value with outer waters is ωB97M-V's, plus what CCSD(T) changes in the reaction without them, in which each proton is for this counted as H₃O⁺ less H₂O. There is none if a species has another form among the waters.", "free_energies": "All methods share the terms for nuclear motion: a rigid rotor with B3LYP-D4's unscaled harmonic vibrations, from differences of its forces, with Grimme's free-rotor entropy for modes under about 100 cm⁻¹. Small imaginary wavenumbers, which waters' nearly free turns often give, count as real. The terms include the spin's multiplicity and the symmetry number, which for a complex and its clusters is that of its donors on the nearest ideal polyhedron, halved if it's chiral and its ligand isn't. A linear complex has the whole molecule's, if that is larger. Other forms, conformers and orbital degeneracy aren't counted. Solutes are at 1 mol/L, and water is the pure liquid.", "energies": "Final energies are single points by PySCF, in the def2-TZVPD basis with density fitting, in SMD's continuum of water at 25 °C, with SMD18's radii for Br and I and at least 2 Å for each metal. Elements past Kr have def2's scalar-relativistic core potentials, and there is no other relativity, no spin–orbit coupling and no counterpoise correction. The second continuum is C-PCM, with 1.2 times the van der Waals radii (1.32 Å for H, and at least 2.4 Å for metals) and no surface tensions. The values in a vacuum are on the same structures. There most ions with two or more negative charges don't bind their last electrons, which only the basis holds in. CCSD(T) is a composite estimate of its basis limit in a vacuum, with ωB97M-V's solvation energy added: Hartree–Fock in quadruple zeta, MP2's correlation extrapolated from triple and quadruple zeta (both by PySCF), and Psi4's DLPNO-CCSD(T) less its local MP2 in triple zeta, with its normal cut-offs, but for a tight one on pairs and looser ones on triples. The bases are jun-cc-pV(n+d)Z for H, B to F and Al to Cl, cc-pwCVnZ for the d block, and aug-cc-pwCVnZ less its highest diffuse shell for the heavier p block, with core potentials from Cu on. The d block's outer cores and the heavier p block's d shells are correlated, and other cores are frozen. On 14 small reactions of ours, the local approximation was 0.014 eV (0.6% of their mean size) from canonical CCSD(T) on average, and at most 0.04 eV (3%), and bound every complex a little too weakly.", "water": "With outer waters, a water molecule's chemical potential is the step from (H₂O)₁₂ to (H₂O)₁₃, by the means of about 16 searches of each. Without them, it's that of one molecule in the continuum, at 55.34 mol/L.", "properties": "Charges, spins and Wiberg's bond orders are of ωB97M-V's orbitals in SMD, in intrinsic atomic orbitals that are built on the free atoms' Hartree–Fock orbitals. The frontier levels are that calculation's too, where the lowest empty one is often a diffuse state, and the dipole is about the centre of mass.", "tests": "Of 464 species that were searched again with twice the starts, 13 came out over 14 kJ/mol lower with outer waters, which is 2.5 powers of ten in a constant, and 13 as much higher. The largest fall was 25 kJ/mol. Of 925 searches of outer waters on ions that had several, 1 ended over 25 kJ/mol above their middle one, or the lower of two. Such a stray is left out, but wouldn't be noticed in a complex with a ligand, which nearly always has only one. In 189 reactions with no outer waters, ωB97M-V/def2-QZVPPD was 2.9 kJ/mol from the main method on average (4.2% of their free energies' mean size). In 189 reactions with no outer waters, ωB97M-V by Psi4 was 0.9 kJ/mol from the main method on average (1.3% of their free energies' mean size).", "runs": "The runs below include those on rival forms, whose warnings needn't apply to the forms that are used."}, "results": [{"model": "with 12 outer waters", "equation": "[Au(H₂O)₄]³⁺ + C₆H₄N₃⁻ ⇌ [Au(C₆H₅N₃)(OH)(H₂O)₂]²⁺ + H₂O", "known_error": "Against 553 binding constants that were measured, or follow from measured constants, ωB97M-V's values with 12 outer waters were 2.5 powers of ten off on average (50% of their mean size), with a mean error of +1.8. The other methods' average misses were: PBE0-D3(BJ) 3.3, r²SCAN-D4 2.9, CCSD(T) 2.5 (on 131). Between like-charged cases that differ only in the ion or the ligand, the 2741 changes were off by 67% of their measured mean size, and 92% of the 1754 of a power of ten or more had the right sign. Within one oxidation state, the 2708 changes were off by 67% of their measured mean size, and 92% of the 1736 of a power of ten or more had the right sign. The check of ωB97M-V, whose marks were 2 powers of ten, 50% and 85%, was missed. For the 270 with a ligand that we class, like this one, as binding by one donor, the mean error was +0.3, with a standard deviation of 1.9. For the 51 with this case's charges, the mean error was +0.3, with a standard deviation of 2.1. Too few have this ion or this ligand to give an error for those.", "scatter": "Independent searches of one solute's outer waters scatter by about 6 kJ/mol, which here is a standard deviation of about 1.3 in the value.", "log₁₀ K of binding": {"ωB97M-V": 19.7, "PBE0-D3(BJ)": 18.6, "r²SCAN-D4": 16.9, "CCSD(T)": 22.3}, "agreement": "The 4 methods agree in sign, and span 5.4, or 27% of ωB97M-V's value. They share the structures and the model of the water, whose errors aren't in that spread."}, {"model": "with no outer waters", "equation": "[Au(H₂O)₄]³⁺ + C₆H₄N₃⁻ ⇌ [Au(C₆H₅N₃)(OH)(H₂O)₂]²⁺ + H₂O", "known_error": "Against 553 binding constants that were measured, or follow from measured constants, ωB97M-V's values with no outer waters were 9.3 powers of ten off on average (185% of their mean size), with a mean error of +9.3. The other methods' average misses were: PBE0-D3(BJ) 10.0, r²SCAN-D4 10.1, LC-ωPBE-D3(BJ) 10.4, CCSD(T) 9.1 (on 188). Between like-charged cases that differ only in the ion or the ligand, the 2741 changes were off by 121% of their measured mean size, and 93% of the 1754 of a power of ten or more had the right sign. Within one oxidation state, the 2708 changes were off by 120% of their measured mean size, and 93% of the 1736 of a power of ten or more had the right sign. The check of ωB97M-V, whose marks were 2 powers of ten, 50% and 85%, was missed. For the 270 with a ligand that we class, like this one, as binding by one donor, the mean error was +6.9, with a standard deviation of 5.1. For the 51 with this case's charges, the mean error was +10.5, with a standard deviation of 5.4. Too few have this ion or this ligand to give an error for those.", "log₁₀ K of binding": {"ωB97M-V": 42.3, "PBE0-D3(BJ)": 44.8, "r²SCAN-D4": 44.2, "LC-ωPBE-D3(BJ)": 45.0, "CCSD(T)": 44.9}, "agreement": "The 5 methods agree in sign, and span 2.7, or 6% of ωB97M-V's value. They share the structures and the model of the water, whose errors aren't in that spread.", "in_another_continuum": {"ωB97M-V in C-PCM": 58.5}}], "free_energy's_parts_kJ_per_mol": {"ωB97M-V energy in a vacuum": -1777.5, "ωB97M-V SMD solvation": 1529.0, "B3LYP-D4 nuclear motion, with spin and symmetry": 7.2, "total with no outer waters": -241.3, "ωB97M-V change to the model with outer waters": 128.6, "total with 12 outer waters": -112.7}, "species": [{"species": "[Au(H₂O)₄]³⁺", "spin": "singlet", "spins_tried": ["singlet"], "coordination_number": 4, "shape": "square planar", "bonds_to_the_centre": [{"donor": "H₂O", "B3LYP-D4_lengths_Å": [2.005, 2.006, 2.009, 2.01], "ωB97M-V_bond_orders": [0.42, 0.42, 0.41, 0.41]}], "ωB97M-V_charges_e": {"Au": 1.64, "H₂O, on average": 0.34}, "most_positive_proton": {"on": "O", "ωB97M-V_charge_e": 0.486, "B3LYP-D4_bond_length_Å": 0.983}, "ωB97M-V_levels_eV": {"highest filled": -14.018, "lowest empty": -3.319}, "ωB97M-V_dipole_D": 3.9, "ωB97M-V_SMD_solvation_energy_kJ_per_mol": -2178.4, "CCSD_T1_diagnostic": 0.0157, "B3LYP-D4_zero_point_energy_kJ_per_mol": 276.8, "B3LYP-D4_symmetric_stretch_of_the_bonds_to_the_centre_cm⁻¹": 516, "symmetry_number": 8, "searched": {"relaxations by the learned potential": 264, "constitutions ranked by DFT": 4, "forms that DFT began to relax": 7}, "its_clusters_with_outer_waters": [{"hydrogen_bonds_given_to_the_outer_waters": 8, "hydrogen_bonds_taken_from_them": 1, "ωB97M-V_charge_on_them_e": 1.13, "B3LYP-D4_bonds_to_the_centre_Å": {"H₂O": [1.992, 2.002, 2.002, 2.007]}, "ωB97M-V_chemical_potential_less_that_with_no_outer_waters_kJ_per_mol": -177.4}, {"hydrogen_bonds_given_to_the_outer_waters": 8, "hydrogen_bonds_taken_from_them": 0, "ωB97M-V_charge_on_them_e": 1.13, "B3LYP-D4_bonds_to_the_centre_Å": {"H₂O": [1.994, 1.999, 1.999, 2.001]}, "ωB97M-V_chemical_potential_less_that_with_no_outer_waters_kJ_per_mol": -181.1}, {"hydrogen_bonds_given_to_the_outer_waters": 8, "hydrogen_bonds_taken_from_them": 1, "ωB97M-V_charge_on_them_e": 1.11, "B3LYP-D4_bonds_to_the_centre_Å": {"H₂O": [1.993, 2.0, 2.009, 2.01]}, "ωB97M-V_chemical_potential_less_that_with_no_outer_waters_kJ_per_mol": -176.1}]}, {"species": "C₆H₄N₃⁻", "spin": "singlet", "ωB97M-V_most_negative_donor's_charge_e": -0.39, "ωB97M-V_levels_eV": {"highest filled": -8.042, "lowest empty": 1.337}, "ωB97M-V_dipole_D": 9.48, "ωB97M-V_SMD_solvation_energy_kJ_per_mol": -246.2, "CCSD_T1_diagnostic": 0.0124, "B3LYP-D4_zero_point_energy_kJ_per_mol": 244.1, "symmetry_number": 2, "searched": {"relaxations by the learned potential": 176, "constitutions ranked by DFT": 1, "forms that DFT began to relax": 2}, "its_clusters_with_outer_waters": [{"hydrogen_bonds_given_to_the_outer_waters": 0, "hydrogen_bonds_taken_from_them": 5, "ωB97M-V_charge_on_them_e": -0.36, "ωB97M-V_chemical_potential_less_that_with_no_outer_waters_kJ_per_mol": -1.6}, {"hydrogen_bonds_given_to_the_outer_waters": 0, "hydrogen_bonds_taken_from_them": 5, "ωB97M-V_charge_on_them_e": -0.35, "ωB97M-V_chemical_potential_less_that_with_no_outer_waters_kJ_per_mol": -9.4}, {"hydrogen_bonds_given_to_the_outer_waters": 0, "hydrogen_bonds_taken_from_them": 4, "ωB97M-V_charge_on_them_e": -0.36, "ωB97M-V_chemical_potential_less_that_with_no_outer_waters_kJ_per_mol": -2.5}]}, {"species": "[Au(C₆H₅N₃)(OH)(H₂O)₂]²⁺", "spin": "singlet", "spins_tried": ["singlet"], "coordination_number": 4, "shape": "square planar", "opposite_each_other": ["H₂O and OH", "H₂O and ring N (like atom 1) of C₆H₅N₃"], "bonds_to_the_centre": [{"donor": "ring N (like atom 1) of C₆H₅N₃", "B3LYP-D4_lengths_Å": [1.986], "ωB97M-V_bond_orders": [0.48]}, {"donor": "OH", "B3LYP-D4_lengths_Å": [1.942], "ωB97M-V_bond_orders": [0.62]}, {"donor": "H₂O", "B3LYP-D4_lengths_Å": [2.053, 2.078], "ωB97M-V_bond_orders": [0.31, 0.27]}], "ωB97M-V_charges_e": {"Au": 1.5, "C₆H₅N₃": 0.42, "H₂O, on average": 0.25, "OH": -0.41}, "the_ligands'_movable_protons_are_on": {"ring N (like atom 1)": 1}, "most_positive_proton": {"on": "O", "ωB97M-V_charge_e": 0.469, "B3LYP-D4_bond_length_Å": 0.978}, "ωB97M-V_levels_eV": {"highest filled": -9.68, "lowest empty": -1.833}, "ωB97M-V_dipole_D": 8.29, "ωB97M-V_SMD_solvation_energy_kJ_per_mol": -864.8, "CCSD_T1_diagnostic": 0.0144, "B3LYP-D4_zero_point_energy_kJ_per_mol": 457.5, "symmetry_number": 1, "searched": {"relaxations by the learned potential": 220, "constitutions ranked by DFT": 12, "forms that DFT began to relax": 9}, "B3LYP-D4_harmonic_wavenumbers_cm⁻¹": "7 72 79 86 106 141 157 165 201 204 222 230 274 331 442 455 466 474 554 575 616 658 665 671 679 713 773 786 800 860 883 893 918 993 1014 1039 1072 1088 1133 1149 1213 1269 1318 1340 1374 1430 1432 1482 1548 1591 1598 1652 1674 3202 3212 3226 3229 3540 3653 3666 3722 3736 3738", "B3LYP-D4_atoms_Å": "Au 0.000 0.000 0.000; C -1.650 -3.676 -1.045; C -1.809 -4.770 -1.909; C -1.065 -4.726 -3.077; C -0.197 -3.641 -3.384; C -0.039 -2.560 -2.533; C -0.790 -2.601 -1.348; N -0.907 -1.745 -0.276; N -1.737 -2.200 0.620; N -2.186 -3.345 0.171; H -2.476 -5.597 -1.667; H -1.145 -5.550 -3.790; H 0.362 -3.667 -4.322; H 0.622 -1.722 -2.758; O -1.806 0.982 -0.306; O 1.723 -0.859 0.257; O 0.973 1.794 0.224; H -2.860 -3.870 0.734; H -2.311 1.095 0.523; H -1.687 1.877 -0.681; H 1.582 -1.812 0.402; H 1.806 1.701 0.731; H 0.433 2.461 0.693", "its_clusters_with_outer_waters": [{"hydrogen_bonds_given_to_the_outer_waters": 6, "hydrogen_bonds_taken_from_them": 1, "ωB97M-V_charge_on_them_e": 0.6, "B3LYP-D4_bonds_to_the_centre_Å": {"ring N (like atom 1) of C₆H₅N₃": [1.995], "OH": [1.96], "H₂O": [2.019, 2.038]}, "ωB97M-V_chemical_potential_less_that_with_no_outer_waters_kJ_per_mol": -63.1}], "the_first_cluster's_B3LYP-D4_atoms_Å": "Au 0.000 0.000 0.000; C -1.906 -3.568 -1.001; C -2.506 -4.436 -1.928; C -2.563 -3.980 -3.235; C -2.044 -2.711 -3.617; C -1.451 -1.853 -2.706; C -1.394 -2.312 -1.380; N -0.890 -1.771 -0.222; N -1.055 -2.578 0.792; N -1.658 -3.650 0.342; H -2.900 -5.408 -1.628; H -3.018 -4.611 -4.001; H -2.118 -2.409 -4.664; H -1.049 -0.880 -2.988; O -1.754 0.876 -0.555; O 1.693 -0.854 0.495; O 0.916 1.791 0.174; H -1.886 -4.435 1.012; H -2.194 1.431 0.168; H -1.589 1.499 -1.361; H 1.719 -1.752 0.079; H 1.596 1.804 0.929; H 0.257 2.553 0.406; O -0.571 3.745 0.873; H -1.458 3.384 1.108; H -0.115 3.992 1.718; O -0.730 4.803 -1.656; H -0.609 4.559 -0.709; H 0.124 5.161 -1.939; O -4.048 2.282 -3.021; H -4.334 1.357 -3.069; H -3.065 2.243 -2.986; O 0.978 4.169 3.055; H 1.554 3.386 2.897; H 0.574 4.019 3.923; O 2.502 1.988 2.232; H 2.462 1.100 2.681; H 3.440 2.156 2.049; O -2.260 -5.700 2.019; H -2.956 -5.485 2.661; H -1.512 -6.005 2.558; O 2.251 -0.539 3.112; H 1.978 -0.790 2.191; H 1.472 -0.702 3.665; O 0.920 1.055 -3.513; H 0.694 0.271 -4.039; H 1.378 0.699 -2.735; O -2.964 2.463 1.108; H -3.392 2.106 1.901; H -3.686 2.842 0.529; O -4.705 3.477 -0.638; H -5.646 3.328 -0.463; H -4.523 3.023 -1.501; O -1.317 2.334 -2.596; H -1.053 3.251 -2.316; H -0.515 1.912 -2.993; O 1.789 -3.349 -0.680; H 1.394 -3.339 -1.567; H 2.702 -3.642 -0.825"}], "run_times": ["a search by a learned potential (OrbMol-v2, with a cheap continuum), with single points by B3LYP-D4 in C-PCM water in PySCF, 3 runs (3 to 13 atoms): 18 to 128 s each on 8 vCPUs (AMD EPYC, Intel Xeon).", "relaxation of the likeliest forms by B3LYP-D4 in C-PCM water, in PySCF, 3 runs (3 to 13 atoms): 17 to 356 s each on 4 vCPUs (AMD EPYC).", "a search by a learned potential (OrbMol-v2, with a cheap continuum), with single points and forces by B3LYP-D4 in C-PCM water in PySCF (16 atoms): 75 s on 8 vCPUs (Intel Xeon).", "relaxation of the likeliest forms by B3LYP-D4 in C-PCM water, in PySCF, 2 runs (16 to 23 atoms): 182 to 1,307 s each on 8 vCPUs (AMD EPYC).", "vibrations by B3LYP-D4 in C-PCM water, in PySCF, 3 runs (3 to 13 atoms): 5 to 371 s each on 4 vCPUs (AMD EPYC).", "def2-TZVPD single points in PySCF, in four functionals in SMD water, and in ωB97M-V also in C-PCM and a vacuum, 9 runs (3 to 23 atoms): 11 to 1,426 s each on 4 vCPUs (AMD EPYC, Intel Xeon).", "a search of outer waters by a learned potential (OrbMol-v2, with a cheap continuum), 7 runs (49 to 59 atoms): 633 to 1,427 s each on 32 vCPUs (AMD EPYC, Intel Xeon).", "relaxation with outer waters by B3LYP-D4 in C-PCM water, in PySCF, 7 runs (49 to 59 atoms): 421 to 2,099 s each on 16 vCPUs (AMD EPYC, Intel Xeon).", "vibrations with outer waters by B3LYP-D4 in C-PCM water, in PySCF, 15 runs (49 to 59 atoms): 932 to 2,480 s each on 32 vCPUs (AMD EPYC, Intel Xeon).", "def2-TZVPD single points in PySCF, in three functionals in SMD water, 6 runs (49 atoms): 663 to 1,181 s each on 16 vCPUs (AMD EPYC).", "a search by a learned potential (OrbMol-v2, with a cheap continuum), with single points and forces by B3LYP-D4 in C-PCM water in PySCF (23 atoms): 416 s on 16 vCPUs (AMD EPYC).", "vibrations by B3LYP-D4 in C-PCM water, in PySCF (23 atoms): 863 s on 16 vCPUs (AMD EPYC).", "def2-TZVPD single points in PySCF, in three functionals in SMD water (59 atoms): 1,600 s on 32 vCPUs (AMD EPYC)."]}